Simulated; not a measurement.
{"formula": "CaYIr4Ge4", "space_group": "P4/mmm", "property": "plasma frequency and Fermi velocity", "method": {"name": "r²SCAN", "program": "The DFT code and BoltzTraP2 26.3.1", "known_error": "In our tests on 28 metals, its plasma frequencies missed the measured ones by 13% in the median and were mostly too high, most of all in the magnets Fe and FeSn, at 1.7 and 2.6 times the measured."}, "notes": ["BoltzTraP2 interpolated the bands from 1887 irreducible k-points. The sums over the Fermi surface are at 300 K, without spin–orbit coupling. The plasma frequency is Drude's, unscreened. All electrons are taken to have one mean free path λ, which isn't calculated. Correlations that make electrons heavier are left out."], "structure": {"cell": {"a": 4.148, "c": 10.292}, "sites": [["Ca", "1a", 0, 0, 0], ["Y", "1d", 0.5, 0.5, 0.5], ["Ir", "4i", 0, 0.5, 0.2536], ["Ge", "2g", 0, 0, 0.3785], ["Ge", "2h", 0.5, 0.5, 0.1242]], "relaxed_in": "r²SCAN", "starting_structure": "a calculated one, made by putting other elements into a structure from the Materials Project or the Crystallography Open Database and relaxing it with the learned potential PET-OMat"}, "values": {"plasma_frequency_eV": 4.2, "rms_fermi_velocity_1e5_m_per_s": 6.22, "resistivity_times_mean_free_path_1e-16_ohm_m2": 18.4, "lowest_plasma_frequency_eV": 3.68, "highest_plasma_frequency_eV": 5.08, "resistivity_times_mean_free_path_along_best_axis_1e-16_ohm_m2": 13.1, "resistivity_times_mean_free_path_along_worst_axis_1e-16_ohm_m2": 23.0}, "ground_state": {"method": "r²SCAN", "program": "dft", "energy_above_hull_meV_per_atom": 9, "magnetic_order": "none"}, "notes_on_the_results": {"notes": ["The plasma frequency is 3.68 eV in the ab plane and 5.08 along c, with a root mean square of 4.20. On their own k-mesh, these sums have 0.31 states per eV and atom at the Fermi level.", "The resistivity times λ is 23.0 × 10⁻¹⁶ Ω m² in the ab plane and 13.1 along c, with a harmonic mean of 18.4."]}, "run_times": {"this_property": ["r²SCAN single point with band energies (10 atoms, 256 k-points, bands at 50 k-points): 18 s on 4 vCPUs (AMD EPYC).", "r²SCAN single point with band energies, 9 runs (10 atoms, 256 k-points): from 10 s (bands at 126 k-points) to 28 s (bands at 944 k-points) on 16 vCPUs (AMD EPYC), summing to 2.8 min.", "BoltzTraP2, band interpolation and Boltzmann transport, 5 runs (10 atoms, 5 bands): from 5 s (50 irreducible k-points) to 26 s (1,887 irreducible k-points) on 4 vCPUs (AMD EPYC), summing to 52 s.", "Together these used 49 vCPU-minutes."]}}